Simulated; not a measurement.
{"formula": "BaBiO2Cl", "space_group": "Cmcm", "property": "lattice thermal conductivity", "of": {"temperature_K": 300}, "method": {"name": "the phonons' Boltzmann equation with three-phonon, four-phonon and isotope scattering, and wave-like tunnelling between branches, on forces from r²SCAN", "program": "The DFT code, phono3py 4.13 and FourPhonon 1.3, with our own scripts for the force constants", "known_error": "In our test of r²SCAN near 300 K on 44 crystals that are bonded in three dimensions, it lay typically 13% above single crystals' measured values and 50% above polycrystals', and one in ten was off by a factor of 2."}, "notes": ["The crystal is taken as perfectly ordered, and any mixing of its elements on one kind of site, as in a solid solution, would usually lower the conductivity, and greatly if their masses differ widely.", "The conductivity is a mean over directions, for the perfect lattice as it is at 0 K, whether or not that survives to this temperature.", "The force constants were fitted to the forces in 128 randomly displaced supercells, with Born charges found by perturbation theory with r²SCAN.", "The strongest bonds set the cubic forces' share, which says little of a loosely held atom.", "The carriers' medians are weighted by the heat that each mode carries, and that of the free path needn't be the product of the other two. These medians follow whichever modes still carry the heat, so more scattering can raise them.", "The carriers' speed along a direction is only its part that way, and the figures that name no direction are of the mean.", "Branches are counted from the lowest at each wavevector.", "The phonons' mesh has 990 wavevectors, and a listed mode's share of the heat is that of all its equivalent wavevectors together. The modes nearest Γ also stand for the longer waves that the mesh misses, so their shares, and those of the lowest frequencies, depend on the mesh.", "Tunnelling between branches is in the conductivity, and is left out of the shares of the heat and of the medians.", "Wavevectors q are in the reciprocal axes of the conventional cell. After ≡ comes the shortest equivalent one.", "The vibrations are calculated without spin–orbit coupling, which can shift them with such heavy atoms.", "The remaining notes are on the crystal's structure and ground state.", "With spin–orbit coupling a gap in r²SCAN is usually too narrow, so it needn't be nearer the real one than the gap without."], "structure": {"cell": {"a": 5.919, "b": 13.066, "c": 5.712}, "sites": [["Ba", "4c", 0, 0.1186, 0.25], ["Bi", "4c", 0, 0.4244, 0.25], ["O", "8e", 0.2743, 0, 0], ["Cl", "4c", 0, 0.7535, 0.25]], "relaxed_in": "r²SCAN", "starting_structure": "a calculated one from the Materials Project"}, "values": {"conductivity_W_per_m_K": 3.7, "conductivity_by_axis_W_per_m_K": {"a": 3.5, "b": 1.2, "c": 6.4}, "isotopically_pure_conductivity_W_per_m_K": 3.7, "conductivity_in_100_nm_grains_W_per_m_K": 2.8, "conductivity_by_axis_within_one_100_nm_grain_W_per_m_K": {"a": 2.6, "b": 0.82, "c": 5.1}, "frequency_below_which_heat_is_carried_in_100_nm_grains_cm-1": {"50%": 55, "90%": 341}, "percent_of_heat_by_the_lowest_three_branches_in_100_nm_grains": 58, "lattice_thermal_diffusivity_mm2_per_s": 2.2, "isochoric_heat_capacity_MJ_per_m3_K": 1.66, "heat_carriers": {"median_free_path_nm": 21, "median_speed_km_per_s": 1.7, "median_lifetime_ps": 13, "percent_of_heat_capacity_that_carries_half_the_heat": 3.7}, "heat_carriers_along_the_best_direction": {"median_speed_km_per_s": 1.7, "median_lifetime_ps": 13, "percent_of_heat_capacity_that_carries_half_the_heat": 3.0}, "heat_carriers_along_the_worst_direction": {"median_speed_km_per_s": 1.2, "median_lifetime_ps": 23, "percent_of_heat_capacity_that_carries_half_the_heat": 0.3}, "frequency_below_which_heat_is_carried_cm-1": {"50%": 48, "90%": 320}, "percent_of_heat_by_frequency_cm-1": {"0 to 50": 54, "50 to 100": 24, "100 to 150": 3, "150 to 200": 1, "200 to 250": 2, "250 to 300": 3, "300 to 350": 4, "350 to 400": 4, "over 400": 4}, "percent_of_heat_by_branch": {"1": 17, "2": 25, "3": 25, "4": 5, "5": 4, "6": 1, "7 to 30": 23}, "modes_that_carry_the_most_heat": [{"branch": 3, "at": "q = (0, 0, 1/11)", "equivalent_wavevectors": 2, "frequency_cm-1": 24, "speed_km_per_s": 4.3, "lifetime_ps": 49, "percent_of_heat": 1.7}, {"branch": 1, "at": "q = (0, 0, 1/11)", "equivalent_wavevectors": 2, "frequency_cm-1": 9, "speed_km_per_s": 1.7, "lifetime_ps": 310, "percent_of_heat": 1.7}, {"branch": 2, "at": "q = (1/9, 0, 0)", "equivalent_wavevectors": 2, "frequency_cm-1": 10, "speed_km_per_s": 1.6, "lifetime_ps": 250, "percent_of_heat": 1.6}, {"branch": 3, "at": "q = (0, 1/5, 0)", "equivalent_wavevectors": 2, "frequency_cm-1": 14, "speed_km_per_s": 2.7, "lifetime_ps": 110, "percent_of_heat": 1.4}, {"branch": 3, "at": "q = (1/9, 0, 0)", "equivalent_wavevectors": 2, "frequency_cm-1": 24, "speed_km_per_s": 3.7, "lifetime_ps": 42, "percent_of_heat": 1.3}, {"branch": 3, "at": "q = (1/9, 0, 1/11)", "equivalent_wavevectors": 4, "frequency_cm-1": 29, "speed_km_per_s": 3.5, "lifetime_ps": 29, "percent_of_heat": 1.3}, {"branch": 2, "at": "q = (1/9, 0, 1/11)", "equivalent_wavevectors": 4, "frequency_cm-1": 21, "speed_km_per_s": 2.4, "lifetime_ps": 54, "percent_of_heat": 1.1}, {"branch": 3, "at": "q = (1/9, 1/5, 1/11)", "equivalent_wavevectors": 8, "frequency_cm-1": 31, "speed_km_per_s": 3.2, "lifetime_ps": 16, "percent_of_heat": 1.0}], "heat_capacity_weighted_anharmonic_linewidth_percent_of_frequency": 2.6, "cubic_forces_at_classical_thermal_displacements_percent_of_harmonic": 17, "four_phonon_percent_of_heat_carrying_phonons_scattering": 9, "tunnelling_percent_of_conductivity": 4}, "ground_state": {"method": "r²SCAN", "program": "dft", "energy_above_hull_meV_per_atom": 0, "magnetic_order": "none"}, "notes_on_the_results": {"notes": ["The conductivity would be 12% higher without four-phonon scattering, and 1% lower in the relaxation-time approximation.", "Our own correction for the longest sound waves, which phono3py's mesh samples poorly, gives 7% of the conductivity.", "The grains' walls are taken to scatter every phonon. The conductivity in grains includes 0.14 W/(m K) of tunnelling, which was calculated again with the walls' scattering added to the modes' widths. The values by axis within one grain include tunnelling.", "Tunnelling isn't calculated again for the mean values without four-phonon scattering and with one isotope of each element, but is held at 0.14 W/(m K).", "By the fitted force constants, the lowest optical mode at Γ is 78 cm⁻¹, moving the atoms mostly along c, with 43% of its kinetic energy on Bi, 41% on Ba and 13% on Cl; and the lowest mode of the waves that double the cell, at the zone-boundary point q = (1, 0, 0) ≡ (0, 1, 0), is 25 cm⁻¹, moving the atoms mostly along a, with 56% of its kinetic energy on Bi and 36% on Ba. Under 40 cm⁻¹ the fit can be off by tens of cm⁻¹, and can hide a weak instability. A mode can be low because its atoms are heavy, so these shares needn't show which atom is held most loosely.", "A separate calculation of its harmonic spectrum, by frozen waves, found no imaginary mode at its own wavevectors.", "The remaining notes are on the crystal's structure and ground state.", "Without spin–orbit coupling, a wide gap in r²SCAN of an oxide of Bi is typically within about 10% of the measured edge of absorption."]}, "run_times": {"this_property": ["Drawing of randomly displaced supercells: 1 s on 4 vCPUs (AMD EPYC).", "r²SCAN single point, 96 runs: from 11 s (30 atoms, 4 k-points) to 33 s (50 atoms, 4 k-points) on 4 vCPUs (AMD EPYC), summing to 32 min.", "r²SCAN single point, 36 runs: from 9 s (40 atoms, 2×2×2 k-mesh) to 14 s (50 atoms, 6 k-points) on 16 vCPUs (AMD EPYC), summing to 6.9 min.", "r²SCAN DFPT permittivity and Born charges with their ground state (10 atoms, 48 k-points, further k-points of its own for the field's response): 11 s on 16 vCPUs (AMD EPYC).", "phono3py and FourPhonon, phonon Boltzmann transport with three-phonon scattering and randomly sampled four-phonon processes, after a fit of force constants to given forces (10 atoms, 990 three-phonon q-points): 3.5 min on 16 vCPUs (AMD EPYC).", "Together these used 4.9 vCPU-hours."]}}